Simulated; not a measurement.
{"material": "amorphous Zr₀.₇La₀.₃O₁.₈₅ on monolayer MoS₂", "family": "amorphous insulators on monolayer channels", "design": {"channel": "MoS2", "host": "Zr", "guest": "La", "share": 0.3, "nitrogen": 0}, "what": "one periodic stack of amorphous Zr₀.₇La₀.₃O₁.₈₅ and monolayer MoS₂, with two interfaces", "formula": "La12Mo12Zr28H8O78S24", "method": "A stack is periodic, with one perfect trigonal prismatic sheet of 12 formula units between the two faces of a film of the insulator. The film was melted and quenched alone by the learned potential PET-MAD, with every mass set to 25 u, and four hydrogens on each face, which extra anions balance (two H₂O in an oxide). Restraints kept it within 21 Å, the anions apart, and each hydrogen on an anion near its face. That potential, with D3's dispersion, laid the sheet on the film and set the stack's height. Then r²SCAN+rVV10 relaxed its atoms for up to about eight steps at Γ, and r²SCAN at one other k-point lined up the sheet and the film's middle by the potentials at their atoms. The insulator's edges are medians over 6 cells of the glass alone, which PET-MAD quenched and r²SCAN relaxed. They are from PBE0 with 1/ε∞ of exact exchange, in one snapshot of PET-MAD's zero-point and 300 K vibrations. The sheet is cut from the 2H crystal, as r²SCAN+rVV10 relaxes that. Its edges are the free sheet's in HSE06, each moved as spin–orbit coupling moves r²SCAN's. The code is our DFT code, but for the crystal, the spin–orbit shifts and the glass's ε∞, which are VASP's.", "check_against_measurements": {"summary": "This method failed its check, against 20 barriers for holes by photoemission on MoS₂ and WS₂ of one or more layers. A change of insulator was 1.31 eV off (root mean square), where 0.5 was allowed and predicting no change gives 1.28. The values were 1.0 eV off, and the worst, one each of TiO₂ and ZnO, 2.5 eV. Three changes of channel on silica were 0.95 eV off, against 0.57. Six conduction edges by internal photoemission were from 0.4 eV too low to 1.4 eV too high. These figures are from before hydrogen was tethered to the anions in the melt. The channel's gap, which the barrier for electrons subtracts, is unchecked, as are the density, the permittivity and the bonds.", "properties": {}}, "caveats": ["The barriers rest on the dipoles of the film's faces, which the potential and the assumed amount of hydrogen set, and the standard errors leave that out. The potential feels no long-range field, and nothing keeps a film unpolarised. So a stack's barriers are for the film's middle, between faces whose own can differ by 2 eV. An insulator that is grown on a sheet may meet it quite differently, and its screening of the sheet's gap isn't included.", "A stack has a gap if r²SCAN gives it over 0.3 eV at its one k-point. The others are averaged in, and the mean is unsound if they are the majority.", "By our own rule, a cell is partly crystallised if its cations' strongest Bragg peak is over half a perfect crystal's. Glassy ones have 0.15 to 0.4 of it, and some lie between.", "The hybrid's gaps of these glasses can miss those of real films by about 2 eV either way. Silica's is 9.9 eV against a measured 8.9 (Afanas'ev and Stesmans, 2000).", "The quick quench leaves defects in some films, such as molecules of water, or silicon with under four anions."], "against_photoemission": "This very pair wasn't compared. In the check's ZrO₂ on monolayer MoS₂, the barrier for holes is 1.51 eV below one group's measured value. In the check's ZrO₂ on multilayer MoS₂, the barrier for holes is 0.23 eV above one group's measured value. Those two groups' measurements conflict by about 1.7 eV, once the calculated change with thickness is allowed for. This design may miss by another amount.", "this_stack": {"electron_barrier_ev": 2.907, "hole_barrier_ev": 0.731, "r2scan_gap_at_one_k_point_ev": 1.838}, "mean_of_all_stacks": {"electron_barrier_ev": 2.478, "hole_barrier_ev": 1.16, "percent_with_a_gap": 100.0}, "partly_crystallised": false, "strongest_bragg_peak_of_the_cations": 0.239, "closest_pair_across_without_hydrogen": {"atoms": "S–O", "angstrom": 3.06}, "hydrogens_on_no_anion": 0, "oxygens_with_two_or_more_hydrogens": 0, "quench_ps": 14.1, "structure_from_learned_potential": {"lattice_angstrom": [[11.0, 0.0, 0.0], [-5.5, 9.526, 0.0], [0.0, 0.0, 24.651]], "sites_fractional": [["Mo", 0.1715, 0.6905, 0.0557], ["S", 0.8388, 0.3577, 0.9925], ["S", 0.838, 0.3568, 0.1188], ["Mo", 0.3404, 0.0241, 0.0569], ["S", 0.0045, 0.6898, 0.9931], ["S", 0.0049, 0.6899, 0.1196], ["Mo", 0.1727, 0.1924, 0.0563], ["S", 0.8395, 0.8574, 0.9919], ["S", 0.8374, 0.8577, 0.1181], ["Mo", 0.3371, 0.5232, 0.0548], ["S", 0.0071, 0.1913, 0.9924], ["S", 0.0047, 0.1903, 0.1187], ["Mo", 0.5061, 0.8598, 0.0537], ["S", 0.17, 0.5241, 0.9926], ["S", 0.1725, 0.5249, 0.1184], ["Mo", 0.5052, 0.3572, 0.0563], ["S", 0.1754, 0.0261, 0.9953], ["S", 0.1725, 0.0249, 0.1193], ["Mo", 0.6727, 0.6898, 0.0545], ["S", 0.3393, 0.3569, 0.9928], ["S", 0.3391, 0.3592, 0.119], ["Mo", 0.8391, 0.0246, 0.0547], ["S", 0.5052, 0.6897, 0.9913], ["S", 0.5056, 0.6934, 0.1153], ["Mo", 0.6725, 0.1904, 0.0553], ["S", 0.3368, 0.8583, 0.9923], ["S", 0.3402, 0.8567, 0.1185], ["Mo", 0.8382, 0.5232, 0.0559], ["S", 0.5051, 0.1908, 0.9932], ["S", 0.507, 0.1912, 0.1192], ["Mo", 0.0052, 0.8566, 0.0562], ["S", 0.6714, 0.5211, 0.9926], ["S", 0.6718, 0.5246, 0.1187], ["Mo", 0.0052, 0.3571, 0.0557], ["S", 0.6737, 0.026, 0.9911], ["S", 0.6726, 0.024, 0.1174], ["O", 0.6704, 0.6493, 0.7643], ["Zr", 0.5604, 0.9528, 0.8134], ["La", 0.1505, 0.5985, 0.3841], ["O", 0.3953, 0.4786, 0.535], ["O", 0.74, 0.6072, 0.8634], ["O", 0.0048, 0.431, 0.4578], ["O", 0.3266, 0.841, 0.8512], ["O", 0.2955, 0.279, 0.8577], ["O", 0.6349, 0.7114, 0.5231], ["O", 0.3694, 0.5139, 0.7661], ["Zr", 0.9697, 0.5497, 0.514], ["O", 0.8641, 0.2614, 0.6781], ["Zr", 0.3383, 0.8322, 0.478], ["O", 0.7956, 0.7394, 0.3858], ["O", 0.5459, 0.4765, 0.3313], ["Zr", 0.9057, 0.903, 0.6671], ["Zr", 0.5536, 0.1324, 0.3916], ["O", 0.208, 0.4482, 0.2356], ["O", 0.1059, 0.9429, 0.6775], ["Zr", 0.8445, 0.0985, 0.7352], ["La", 0.3117, 0.0697, 0.8699], ["Zr", 0.8142, 0.5282, 0.6325], ["O", 0.3971, 0.2045, 0.3944], ["O", 0.2795, 0.3095, 0.4543], ["Zr", 0.9714, 0.8072, 0.4368], ["O", 0.301, 0.6135, 0.4756], ["O", 0.8522, 0.131, 0.5645], ["Zr", 0.3828, 0.399, 0.3829], ["O", 0.236, 0.0485, 0.7882], ["Zr", 0.4387, 0.862, 0.3146], ["Zr", 0.4806, 0.261, 0.634], ["La", 0.2012, 0.2088, 0.74], ["O", 0.5775, 0.7771, 0.3314], ["O", 0.2366, 0.2457, 0.3224], ["O", 0.71, 0.3284, 0.3881], ["O", 0.5007, 0.5804, 0.2267], ["Zr", 0.004, 0.275, 0.6192], ["Zr", 0.5933, 0.238, 0.7564], ["O", 0.8194, 0.8447, 0.2717], ["Zr", 0.1758, 0.6281, 0.6259], ["O", 0.2707, 0.482, 0.3569], ["O", 0.5635, 0.5197, 0.431], ["Zr", 0.3388, 0.1758, 0.4882], ["Zr", 0.7322, 0.5259, 0.3779], ["O", 0.8715, 0.9057, 0.4682], ["La", 0.1739, 0.9236, 0.5912], ["O", 0.732, 0.9301, 0.6794], ["Zr", 0.9705, 0.0557, 0.525], ["La", 0.9966, 0.7572, 0.2925], ["O", 0.4212, 0.6832, 0.6285], ["O", 0.1343, 0.0, 0.4937], ["O", 0.2315, 0.743, 0.3036], ["O", 0.6673, 0.3885, 0.6863], ["O", 0.1021, 0.9191, 0.3721], ["O", 0.8729, 0.0574, 0.3689], ["O", 0.0578, 0.9526, 0.8824], ["La", 0.5294, 0.5745, 0.6889], ["La", 0.498, 0.5169, 0.8514], ["O", 0.0102, 0.2071, 0.4624], ["O", 0.1337, 0.5998, 0.7759], ["Zr", 0.4479, 0.6818, 0.5466], ["La", 0.6587, 0.8381, 0.4276], ["O", 0.9601, 0.9305, 0.5868], ["Zr", 0.1778, 0.394, 0.4992], ["O", 0.2606, 0.8156, 0.6611], ["Zr", 0.9953, 0.4276, 0.7339], ["O", 0.5505, 0.3082, 0.4988], ["O", 0.5435, 0.1153, 0.6073], ["La", 0.1697, 0.8368, 0.7463], ["Zr", 0.639, 0.6595, 0.2862], ["Zr", 0.7829, 0.0027, 0.2953], ["O", 0.4135, 0.0381, 0.3231], ["O", 0.4202, 0.0431, 0.4668], ["O", 0.5285, 0.7573, 0.8391], ["O", 0.8169, 0.4083, 0.5643], ["O", 0.5321, 0.8755, 0.5047], ["O", 0.0239, 0.2725, 0.7657], ["O", 0.943, 0.1629, 0.2607], ["O", 0.9517, 0.7343, 0.7843], ["O", 0.5294, 0.1165, 0.8291], ["O", 0.0183, 0.6686, 0.5834], ["Zr", 0.8893, 0.2289, 0.4073], ["Zr", 0.7757, 0.5544, 0.7915], ["O", 0.7786, 0.5818, 0.2933], ["O", 0.338, 0.1605, 0.5709], ["O", 0.9884, 0.5704, 0.6785], ["O", 0.992, 0.3652, 0.3455], ["O", 0.9402, 0.9798, 0.7499], ["O", 0.7675, 0.0187, 0.8144], ["La", 0.5135, 0.9389, 0.6655], ["O", 0.1155, 0.7375, 0.4669], ["O", 0.9534, 0.6327, 0.3764], ["O", 0.8129, 0.3863, 0.7747], ["O", 0.0997, 0.4719, 0.5623], ["O", 0.6441, 0.0789, 0.7417], ["Zr", 0.3248, 0.6483, 0.8013], ["O", 0.7947, 0.6904, 0.6576], ["O", 0.0175, 0.1394, 0.6673], ["O", 0.5558, 0.3755, 0.7956], ["Zr", 0.1132, 0.3228, 0.2955], ["O", 0.4389, 0.1312, 0.7016], ["O", 0.6409, 0.05, 0.3395], ["O", 0.6988, 0.1096, 0.4423], ["O", 0.2814, 0.5435, 0.8758], ["La", 0.8464, 0.8573, 0.8301], ["O", 0.1291, 0.2444, 0.558], ["O", 0.5809, 0.9147, 0.2452], ["O", 0.6093, 0.4638, 0.596], ["O", 0.3738, 0.337, 0.6746], ["O", 0.4182, 0.8306, 0.7541], ["O", 0.1421, 0.4525, 0.6684], ["O", 0.8267, 0.6013, 0.4797], ["O", 0.4016, 0.8305, 0.3974], ["O", 0.2942, 0.772, 0.5579], ["La", 0.665, 0.1694, 0.5312], ["Zr", 0.2565, 0.0766, 0.3343], ["Zr", 0.6023, 0.5134, 0.514], ["O", 0.1617, 0.9972, 0.2596], ["H", 0.5769, 0.9479, 0.2094], ["H", 0.31, 0.5005, 0.2314], ["H", 0.1466, 0.0418, 0.2288], ["H", 0.508, 0.6256, 0.1922], ["H", 0.3076, 0.7952, 0.8861], ["H", 0.2208, 0.2754, 0.8792], ["H", 0.0321, 0.9272, 0.9198], ["H", 0.1866, 0.4737, 0.8844]]}, "structure_after_r2scan": {"lattice_angstrom": [[11.0, 0.0, 0.0], [-5.5, 9.526, 0.0], [0.0, 0.0, 24.651]], "sites_fractional": [["Mo", 0.1851, 0.742, 0.0605], ["S", 0.8519, 0.4092, 0.9965], ["S", 0.8513, 0.408, 0.1235], ["Mo", 0.3522, 0.0759, 0.0605], ["S", 0.0179, 0.7404, 0.9973], ["S", 0.0179, 0.7419, 0.1239], ["Mo", 0.1857, 0.2435, 0.0596], ["S", 0.8513, 0.9079, 0.9964], ["S", 0.8517, 0.9094, 0.1234], ["Mo", 0.3514, 0.5758, 0.06], ["S", 0.0193, 0.2431, 0.996], ["S", 0.0189, 0.2423, 0.1232], ["Mo", 0.519, 0.9097, 0.0591], ["S", 0.1847, 0.5759, 0.997], ["S", 0.1848, 0.5752, 0.1238], ["Mo", 0.5182, 0.4093, 0.0605], ["S", 0.1863, 0.0762, 0.9972], ["S", 0.185, 0.0768, 0.1232], ["Mo", 0.6853, 0.7417, 0.06], ["S", 0.353, 0.411, 0.9968], ["S", 0.351, 0.4089, 0.1235], ["Mo", 0.8528, 0.0759, 0.0594], ["S", 0.5184, 0.7414, 0.9961], ["S", 0.5188, 0.7441, 0.1221], ["Mo", 0.6854, 0.2425, 0.0596], ["S", 0.3507, 0.9089, 0.9965], ["S", 0.3531, 0.909, 0.1235], ["Mo", 0.8508, 0.5746, 0.0602], ["S", 0.5179, 0.2426, 0.9966], ["S", 0.519, 0.2423, 0.1236], ["Mo", 0.0182, 0.9087, 0.0601], ["S", 0.6843, 0.5745, 0.9968], ["S", 0.6852, 0.5755, 0.1239], ["Mo", 0.0184, 0.4088, 0.0601], ["S", 0.686, 0.0763, 0.9959], ["S", 0.6861, 0.0761, 0.1225], ["O", 0.6726, 0.6373, 0.7661], ["Zr", 0.5563, 0.9407, 0.8121], ["La", 0.1539, 0.586, 0.3815], ["O", 0.3879, 0.4617, 0.5343], ["O", 0.7361, 0.5908, 0.8662], ["O", 0.002, 0.4197, 0.4542], ["O", 0.3259, 0.8276, 0.8546], ["O", 0.3125, 0.273, 0.8778], ["O", 0.6277, 0.6928, 0.5253], ["O", 0.3678, 0.5079, 0.7671], ["Zr", 0.9626, 0.5343, 0.511], ["O", 0.8556, 0.2463, 0.6759], ["Zr", 0.3349, 0.8148, 0.4769], ["O", 0.7913, 0.724, 0.38], ["O", 0.5494, 0.4626, 0.3319], ["Zr", 0.8928, 0.8845, 0.6623], ["Zr", 0.5554, 0.116, 0.3907], ["O", 0.1988, 0.4164, 0.2378], ["O", 0.0988, 0.9339, 0.6749], ["Zr", 0.8355, 0.0812, 0.7318], ["La", 0.3026, 0.0534, 0.8694], ["Zr", 0.8087, 0.5093, 0.6306], ["O", 0.3968, 0.1871, 0.392], ["O", 0.2787, 0.2931, 0.4528], ["Zr", 0.9736, 0.7981, 0.4333], ["O", 0.3004, 0.5999, 0.4735], ["O", 0.8421, 0.1125, 0.5612], ["Zr", 0.3787, 0.3779, 0.3803], ["O", 0.2201, 0.0336, 0.7889], ["Zr", 0.4446, 0.8494, 0.3133], ["Zr", 0.4748, 0.2446, 0.6317], ["La", 0.187, 0.1781, 0.7287], ["O", 0.5816, 0.7666, 0.3295], ["O", 0.2359, 0.2263, 0.3192], ["O", 0.7156, 0.3128, 0.3874], ["O", 0.5148, 0.5909, 0.2265], ["Zr", 0.9923, 0.26, 0.6148], ["Zr", 0.5873, 0.2243, 0.7539], ["O", 0.8269, 0.8342, 0.2713], ["Zr", 0.1675, 0.6105, 0.6242], ["O", 0.2588, 0.4536, 0.3588], ["O", 0.557, 0.5164, 0.4302], ["Zr", 0.3332, 0.1558, 0.4851], ["Zr", 0.7355, 0.5125, 0.3794], ["O", 0.8623, 0.8905, 0.4622], ["La", 0.1643, 0.9058, 0.588], ["O", 0.7185, 0.9074, 0.677], ["Zr", 0.9601, 0.0393, 0.5202], ["La", 0.0009, 0.7397, 0.2906], ["O", 0.4091, 0.6641, 0.6292], ["O", 0.1253, 0.9831, 0.4892], ["O", 0.2381, 0.7337, 0.3018], ["O", 0.6606, 0.3671, 0.6833], ["O", 0.1039, 0.9065, 0.3689], ["O", 0.9229, 0.0989, 0.3546], ["O", 0.0481, 0.9315, 0.8879], ["La", 0.5268, 0.5614, 0.6901], ["La", 0.4955, 0.5062, 0.8492], ["O", 0.0048, 0.1949, 0.4594], ["O", 0.1267, 0.5825, 0.7751], ["Zr", 0.4379, 0.6633, 0.5476], ["La", 0.6345, 0.788, 0.4296], ["O", 0.9502, 0.913, 0.5823], ["Zr", 0.1724, 0.3766, 0.4963], ["O", 0.2495, 0.7993, 0.6585], ["Zr", 0.9904, 0.4103, 0.732], ["O", 0.5447, 0.2926, 0.4942], ["O", 0.5326, 0.0946, 0.6058], ["La", 0.1611, 0.8215, 0.7436], ["Zr", 0.6496, 0.6483, 0.2885], ["Zr", 0.7888, 0.9928, 0.2929], ["O", 0.4228, 0.0268, 0.3209], ["O", 0.4182, 0.0256, 0.4646], ["O", 0.5259, 0.7473, 0.8388], ["O", 0.8129, 0.3896, 0.5615], ["O", 0.5265, 0.8579, 0.5054], ["O", 0.0174, 0.2529, 0.7618], ["O", 0.9319, 0.1467, 0.2495], ["O", 0.9492, 0.7191, 0.7861], ["O", 0.5216, 0.1024, 0.8272], ["O", 0.0089, 0.65, 0.5813], ["Zr", 0.8865, 0.228, 0.4041], ["Zr", 0.7746, 0.5386, 0.7945], ["O", 0.7829, 0.5643, 0.2927], ["O", 0.3312, 0.1426, 0.5676], ["O", 0.983, 0.555, 0.6772], ["O", 0.9878, 0.3661, 0.3406], ["O", 0.9286, 0.9591, 0.7453], ["O", 0.7636, 0.0069, 0.8121], ["La", 0.5015, 0.9186, 0.6644], ["O", 0.1124, 0.7263, 0.4672], ["O", 0.9559, 0.6238, 0.3769], ["O", 0.8082, 0.3716, 0.7733], ["O", 0.095, 0.4571, 0.5591], ["O", 0.6359, 0.0632, 0.7396], ["Zr", 0.3168, 0.6367, 0.8029], ["O", 0.7872, 0.6712, 0.6558], ["O", 0.001, 0.1193, 0.6625], ["O", 0.5543, 0.3646, 0.7932], ["Zr", 0.0899, 0.2866, 0.298], ["O", 0.4263, 0.1174, 0.7012], ["O", 0.6526, 0.0394, 0.3388], ["O", 0.7, 0.0935, 0.4403], ["O", 0.2786, 0.5333, 0.8784], ["La", 0.8445, 0.8457, 0.8273], ["O", 0.1181, 0.227, 0.5553], ["O", 0.5824, 0.9019, 0.2418], ["O", 0.6055, 0.444, 0.5933], ["O", 0.3711, 0.3261, 0.6708], ["O", 0.4068, 0.8165, 0.7548], ["O", 0.1315, 0.4326, 0.6655], ["O", 0.8184, 0.5825, 0.474], ["O", 0.4054, 0.8172, 0.3961], ["O", 0.2877, 0.7527, 0.5565], ["La", 0.6559, 0.1476, 0.5293], ["Zr", 0.2605, 0.0612, 0.3303], ["Zr", 0.5918, 0.4942, 0.5128], ["O", 0.1699, 0.9779, 0.2548], ["H", 0.5812, 0.9668, 0.2157], ["H", 0.3, 0.4769, 0.2377], ["H", 0.1442, 0.0267, 0.2288], ["H", 0.5197, 0.6706, 0.2081], ["H", 0.3128, 0.7817, 0.8894], ["H", 0.2251, 0.2716, 0.8834], ["H", 0.0202, 0.8736, 0.9201], ["H", 0.1838, 0.4614, 0.8865]]}, "definitions": "The barrier for holes is the channel's valence edge less the insulator's, and that for electrons is the insulator's conduction edge less the channel's. By our own rule, the glass's valence edge passes over one filled level for every 20 anions, which in oxides usually puts it 0.2 to 0.7 eV under the highest, and with nitrogen can put it further. Its conduction edge passes over up to as many empty levels that are spread over fewer than ten atoms.", "run_times": ["r²SCAN and HSE06 on the channel in our DFT code, 2 runs (3 to 12 atoms): 8 to 30 s each on 16 vCPUs (AMD EPYC, Intel Xeon).", "melt, quench and vibrations of the glass with PET-MAD, 6 runs (97 atoms): 1,274 to 2,112 s each on 4 vCPUs (AMD EPYC, Intel Xeon).", "r²SCAN relaxation of the glass in our DFT code, 6 runs (97 atoms): 145 to 419 s each on 16 vCPUs (AMD EPYC).", "levels of the glass in our DFT code, once with HSE06 and twice with dielectric-dependent PBE0, 6 runs (97 atoms): 240 to 477 s each on 16 vCPUs (AMD EPYC, Intel Xeon).", "melt and quench of the film with PET-MAD, 16 runs (126 atoms): 1,556 to 3,026 s each on 4 vCPUs (AMD EPYC).", "relaxation of the sheet on the film with PET-MAD and D3, 16 runs (162 atoms): 496 to 998 s each on 4 vCPUs (AMD EPYC).", "r²SCAN+rVV10 relaxation of the stack in our DFT code, 16 runs (162 atoms): 68 to 155 s each on 16 vCPUs (AMD EPYC, Intel Xeon)."]}